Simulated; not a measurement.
{"material": "amorphous Si₅₈B₃₆Zr₆ oxide", "family": "silicate glasses and oxynitrides", "design": {"base": "Si", "second": "B", "second_percent": 36, "third": "Zr", "third_percent": 6, "fourth": null, "fourth_percent": 0, "nitrogen": 0}, "nominal_atomic_percent": {"B": 12.77, "O": 64.54, "Si": 20.57, "Zr": 2.13}, "method": "One cell of this glass, which learned potentials quenched from the melt and DFT then relaxed. One cell's values scatter about the glass's. Springs kept the hot anions from pairing. So fast a quench leaves more disorder than a real glass has, and the composition may really crystallise or unmix. VASP then calculated the cells in r²SCAN+rVV10 at one k-point, without spin. A cell counts as relaxed if no force is over 0.15 eV/Å. A learned potential proposes how the ions follow a strain or a field, and directions in which it slides are pinned. That can leave one cell's modulus a fifth too high. The moduli are Voigt's averages, an upper bound. Neighbours are counted within 1.32 times the cation's usual distance to its three nearest anions, and their means are over the cations. The mean bond length averages each kind of bond's median. The formation energy is from the elements' crystals and molecules, whose runs had their own cutoff and k-meshes, with no correction. The electrons' responses are plain r²SCAN's. The spectrum is of independent electrons on a finer mesh, with the empty bands raised by HSE06's shift. Tauc's line is fitted where α is 30,000 to 100,000 per cm, and no gap is given where it ends well below the cells' lowest transitions. The index is at 633 nm, from ε∞ in a finite field, with that spectrum's dispersion.", "check_against_measurements": {"summary": "Against measurements on dense films and bulk glasses of oxides and oxynitrides, this method's mean error, and its root-mean-square error in a change, were: density 1% low and 5% (45 cases); Young's modulus 18% low and 21% (29 cases); index 1% high and 3% (34 cases); dielectric constant κ 3% low and 37% (76 cases); Tauc gap 13% low and 23% (31 cases, and 1 with no value). Over amorphous materials of all sorts, they were 1% high and 2% for 50 bond lengths, and 1% high and 13% for 53 coordination numbers. No formation energy or thermal conductivity was compared.", "properties": {"density": {"bar": "met", "least_change_taken_as_resolved": "12%"}, "Young's modulus": {"bar": "missed, with an error in a change of 21% (23% among films), against a bar of 11% and 64% for predicting no change", "least_change_taken_as_resolved": "26%"}, "refractive index": {"bar": "missed, with an error in a change of 4.1% among films, against a bar of 3.5% and 19% for predicting no change", "least_change_taken_as_resolved": "7%"}, "dielectric constant κ": {"bar": "missed, with an error in a change of 37% (45% among films), against a bar of 15% and 90% for predicting no change", "least_change_taken_as_resolved": "57%"}, "Tauc gap": {"bar": "missed, with an error in a change of 23%, against a bar of 9% and 39% for predicting no change", "least_change_taken_as_resolved": "26%"}, "mean bond length": {"bar": "missed, with an error in a change of 2.7% among films, against a bar of 2% and 22% for predicting no change", "least_change_taken_as_resolved": "4%"}, "mean coordination number": {"bar": "missed, with an error in a change of 13% (15% among films), against a bar of 10% and 69% for predicting no change", "least_change_taken_as_resolved": "17%"}}}, "atoms_in_the_cell": {"B": 12, "O": 62, "Si": 20, "Zr": 2}, "density_g_per_cm3": 2.19, "youngs_modulus_gpa": 30.918, "mean_coordination": 3.676, "mean_bond_length_angstrom": 1.581, "formation_energy_ev_per_atom": -2.848, "static_dielectric_constant": 4.01, "refractive_index": 1.486, "tauc_gap_ev": 6.579, "bulk_modulus_gpa": 24.545, "shear_modulus_gpa": 11.983, "electronic_dielectric_constant": 2.181, "hse06_gap_between_levels_at_gamma_ev": 6.164, "failures": [], "structure_from_the_learned_potential": {"cubic_cell_side_angstrom": 11.184, "positions_angstrom": {"B": [[7.998, 3.532, 10.557], [0.786, 4.478, 4.527], [4.432, 8.168, 4.4], [0.798, 8.88, 8.468], [2.095, 8.455, 3.768], [4.14, 6.082, 8.037], [9.917, 3.521, 3.363], [8.592, 3.541, 6.382], [0.449, 3.26, 10.038], [4.189, 1.824, 0.29], [4.842, 8.961, 10.511], [5.179, 3.953, 6.96]], "O": [[7.834, 4.86, 10.31], [3.32, 1.623, 5.623], [11.074, 2.476, 9.253], [10.522, 10.558, 2.897], [10.937, 3.507, 4.287], [5.09, 1.916, 1.329], [1.126, 10.684, 0.999], [9.732, 9.484, 0.716], [8.327, 7.411, 10.238], [7.213, 2.583, 10.004], [3.106, 7.874, 4.482], [4.125, 10.866, 7.171], [7.9, 6.594, 4.188], [5.568, 3.666, 5.681], [1.898, 8.522, 9.176], [6.214, 9.386, 7.631], [8.193, 4.801, 6.106], [1.702, 9.726, 4.011], [9.703, 6.922, 6.164], [0.509, 8.225, 7.295], [9.34, 9.394, 7.131], [1.953, 3.95, 4.784], [10.234, 5.822, 10.999], [7.657, 1.268, 1.402], [4.231, 10.62, 4.533], [6.05, 0.646, 8.735], [6.461, 2.348, 3.532], [10.645, 8.963, 4.921], [4.395, 5.035, 7.208], [9.906, 0.736, 7.778], [10.149, 0.848, 0.666], [0.763, 2.332, 6.801], [10.072, 7.075, 2.755], [7.216, 7.1, 6.755], [4.453, 9.892, 9.569], [9.165, 4.612, 3.112], [9.018, 3.181, 0.237], [1.863, 1.257, 2.949], [6.049, 9.1, 11.127], [11.172, 9.89, 8.933], [6.037, 11.012, 2.672], [3.549, 10.541, 1.955], [4.884, 7.226, 7.977], [5.891, 1.023, 5.744], [0.237, 0.367, 5.157], [0.498, 5.807, 4.411], [1.001, 4.079, 10.825], [1.428, 7.738, 2.812], [2.916, 1.388, 0.479], [9.538, 3.312, 7.335], [3.113, 6.086, 8.939], [5.625, 3.171, 7.998], [9.698, 2.371, 2.692], [5.237, 8.047, 5.475], [1.62, 6.646, 10.931], [0.689, 5.403, 1.851], [8.567, 10.378, 9.417], [8.0, 2.509, 5.708], [4.563, 2.234, 10.22], [4.953, 8.619, 3.194], [8.054, 6.248, 1.411], [3.966, 7.917, 10.749]], "Si": [[10.35, 8.376, 6.377], [2.321, 0.406, 1.672], [0.167, 10.263, 4.249], [5.225, 10.506, 8.295], [10.716, 10.627, 1.301], [8.619, 6.073, 11.06], [2.693, 7.337, 9.92], [5.881, 7.959, 6.933], [6.288, 1.367, 2.255], [4.687, 10.209, 3.041], [0.567, 5.588, 0.268], [9.121, 1.917, 1.257], [8.245, 6.363, 5.778], [0.391, 6.544, 2.992], [4.37, 0.45, 5.768], [10.634, 2.146, 7.612], [8.748, 6.155, 2.882], [9.741, 10.42, 8.314], [5.846, 2.169, 9.233], [6.468, 2.408, 5.157]], "Zr": [[1.535, 1.935, 4.895], [8.049, 9.222, 10.868]]}}, "structure_relaxed_by_dft": {"cubic_cell_side_angstrom": 11.227, "positions_angstrom": {"B": [[8.047, 3.538, 10.589], [0.802, 4.475, 4.535], [4.458, 8.238, 4.431], [0.785, 8.902, 8.514], [2.105, 8.493, 3.778], [4.165, 6.114, 8.087], [9.966, 3.523, 3.362], [8.617, 3.551, 6.397], [0.434, 3.288, 10.066], [4.206, 1.829, 0.284], [4.857, 9.009, 10.56], [5.211, 3.967, 7.01]], "O": [[7.894, 4.876, 10.371], [3.291, 1.606, 5.69], [11.135, 2.509, 9.257], [10.552, 10.581, 2.896], [10.99, 3.497, 4.284], [5.097, 1.922, 1.333], [1.129, 10.729, 1.008], [9.797, 9.486, 0.701], [8.347, 7.45, 10.293], [7.247, 2.601, 10.036], [3.13, 7.947, 4.498], [4.186, 10.881, 7.181], [7.936, 6.601, 4.204], [5.596, 3.699, 5.717], [1.891, 8.547, 9.22], [6.269, 9.411, 7.677], [8.258, 4.827, 6.143], [1.698, 9.771, 3.975], [9.724, 6.969, 6.181], [0.494, 8.251, 7.334], [9.386, 9.444, 7.143], [1.974, 3.944, 4.781], [10.275, 5.875, 11.062], [7.676, 1.312, 1.419], [4.229, 10.711, 4.525], [6.088, 0.644, 8.767], [6.447, 2.378, 3.538], [10.721, 8.988, 4.942], [4.438, 5.045, 7.295], [9.954, 0.725, 7.844], [10.158, 0.812, 0.665], [0.725, 2.341, 6.792], [10.118, 7.091, 2.785], [7.22, 7.105, 6.763], [4.496, 9.925, 9.593], [9.21, 4.619, 3.125], [9.085, 3.161, 0.204], [1.88, 1.252, 2.956], [6.064, 9.152, 11.191], [11.187, 9.9, 8.988], [6.058, 11.078, 2.673], [3.569, 10.59, 1.951], [4.898, 7.268, 7.999], [5.893, 1.058, 5.754], [0.221, 0.36, 5.155], [0.493, 5.802, 4.429], [0.958, 4.108, 10.871], [1.443, 7.737, 2.845], [2.927, 1.396, 0.481], [9.535, 3.28, 7.369], [3.14, 6.132, 8.998], [5.664, 3.153, 8.02], [9.747, 2.382, 2.671], [5.258, 8.136, 5.511], [1.625, 6.672, 10.98], [0.688, 5.423, 1.863], [8.587, 10.381, 9.456], [8.02, 2.547, 5.68], [4.6, 2.225, 10.258], [4.985, 8.693, 3.223], [8.104, 6.272, 1.427], [3.965, 7.975, 10.804]], "Si": [[10.393, 8.413, 6.398], [2.335, 0.405, 1.669], [0.164, 10.294, 4.245], [5.276, 10.538, 8.323], [10.758, 10.644, 1.299], [8.658, 6.108, 11.112], [2.699, 7.378, 9.973], [5.906, 7.995, 6.964], [6.298, 1.395, 2.259], [4.706, 10.276, 3.046], [0.566, 5.621, 0.279], [9.157, 1.913, 1.247], [8.274, 6.384, 5.802], [0.396, 6.554, 3.016], [4.38, 0.459, 5.792], [10.658, 2.143, 7.639], [8.794, 6.165, 2.901], [9.769, 10.442, 8.358], [5.883, 2.17, 9.266], [6.478, 2.439, 5.165]], "Zr": [[1.525, 1.924, 4.906], [8.071, 9.261, 10.942]]}}, "run_times": ["melt and quench on the learned potential PET-MAD-S 1.6 (with VASP's single points, to correct its pressure), 6 runs (96 to 104 atoms): 6,423 to 8,029 s each on 4 vCPUs (AMD EPYC).", "r²SCAN+rVV10 relaxation in VASP, 6 runs (96 to 104 atoms): 224 to 1,095 s each on 16 vCPUs (AMD EPYC, Intel Xeon).", "r²SCAN response to a field in VASP, 4 runs (96 to 104 atoms): 953 to 1,953 s each on 16 vCPUs (AMD EPYC, Intel Xeon).", "r²SCAN response to a field in VASP (again, by damped steps, as the Born charges had missed their sum rule), 4 runs (96 to 104 atoms): 841 to 2,692 s each on 16 vCPUs (AMD EPYC, Intel Xeon).", "r²SCAN+rVV10 force constants in VASP, 4 runs (96 to 104 atoms): 368 to 4,796 s each on 16 vCPUs (AMD EPYC, Intel Xeon).", "r²SCAN+rVV10 elastic constants in VASP, 6 runs (96 to 104 atoms): 747 to 1,231 s each on 16 vCPUs (AMD EPYC).", "HSE06 levels in VASP, 4 runs (96 to 104 atoms): 94 to 221 s each on 16 vCPUs (AMD EPYC, Intel Xeon).", "r²SCAN optical spectrum in VASP, 4 runs (96 to 104 atoms): 327 to 722 s each on 16 vCPUs (AMD EPYC, Intel Xeon)."]}